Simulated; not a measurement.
{"formula": "MoSi2", "space_group": "I4/mmm", "property": "dilute substitutional solute", "of": {"solute": "Te"}, "method": {"name": "r²SCAN supercell, relaxed in a fixed cell and corrected for its strain", "program": "dft", "known_error": "In pure non-magnetic metals, plain r²SCAN missed 22 measured heats of solution by 0.13 eV on average and up to 0.5, 32 changes of volume by 0.6 Å³ and up to 3.8, with transition metals' the worst, and 18 bindings with a vacancy by 0.07 eV and up to 0.2, and all three heats at saturation were 0.3 to 0.7 eV too high; no compound was checked."}, "notes": ["One atom of Te took the place of one of Si or Mo in a supercell of 60 atoms that repeats every 10.1 Å, and the atoms were relaxed in the fixed cell. Each of two unlike sites was calculated.", "No site between the atoms was calculated. Each relaxation kept its starting symmetry, so a lower form with less would have been missed. Zero-point motion and the entropy of vibrations are left out."], "caution": "Some of these results are doubtful; see the notes after them.", "structure": {"cell": {"a": 3.202, "c": 7.819}, "sites": [["Mo", "2a", 0, 0, 0], ["Si", "4e", 0, 0, 0.3353]], "relaxed_in": "r²SCAN", "starting_structure": "a measured one from the Crystallography Open Database"}, "values": {"replaces": "Si", "heat_of_solution_from_its_element_eV": 2.74, "chemical_potential_of_the_replaced_atom_for_that_heat_from_its_element_eV": -0.55, "heat_of_solution_at_saturation_eV": 3.04, "change_of_volume_Å3_per_solute_atom": 10.0, "strongest_binding_with_a_neighbouring_vacancy_that_is_not_rare_at_that_chemical_potential_eV": null}, "ground_state": {"method": "r²SCAN", "program": "dft", "energy_above_hull_meV_per_atom": 0, "magnetic_order": "none"}, "notes_on_the_results": {"notes": ["With a vacancy of Si at 2.58 Å, a check fails. The electrons or holes that it frees crowd the bands of so small a supercell, which can make its energy far too high. So any figure below for the binding energy is only as calculated, and doesn't count as a value.", "Its heat of solution on Si is 2.74 eV, counted from trigonal Te (space group P3_121). That is for the growth of the host that favours the solute most, with a chemical potential, counted from the element at 0 K, of −0.55 eV for Si, in equilibrium with solid Mo₅Si₃ from the Materials Project. It would be 7.57 eV on Mo, in the growth that favours each. So those differences aren't site preferences. In a growth in which the host is poorest in Si, the Te prefers the site of Si to that of Mo by 5.94 eV. In a growth in which the host is poorest in Mo, the Te prefers the site of Si to that of Mo by 4.28 eV. At saturation the heat on Si is 3.04 eV, with chemical potentials, counted from the elements at 0 K, of −0.30 eV for Te and −0.55 eV for Si, in equilibrium with solid MoTe₂ from the Materials Project. The higher that is, the less dissolves.", "Relaxing moves the nearest atoms: 5 Si by 0.12 Å outwards on average; 5 Mo by 0.04 Å outwards on average. By the cell's stress and the host's bulk modulus, each atom of Te would swell the crystal by 10.0 Å³, or 75% of a mean atom's volume. For the fixed cell's strain, 0.06 eV has been taken off its energy there. For so large a misfit, larger cells changed the heats by up to 0.2 eV in our tests. No moment was put on the solute.", "Its binding energy with a vacancy of Si at 2.58 Å is 2.12 eV, so they attract. There the Te, which is on Si, moves 0.17 Å towards the empty site. With other neighbours it is 1.88 eV for Si at 2.63 Å, 1.01 eV for Mo at 2.62 Å and 0.73 eV for Mo at 2.60 Å. Each is counted from the solute and the vacancy in cells of their own, with every cell corrected for its strain. A lone vacancy takes 2.39 eV on Si and 3.61 eV on Mo, in the growth for which the heat of solution is given. A kind that takes over 0.3 eV more than the cheapest is rare, and its binding doesn't count.", "With the Te on Mo, a check fails. The electrons or holes that it frees crowd the bands of so small a supercell, which can make its energy far too high. That bears on no value, but does on any figure above for that site or pair."]}, "run_times": {"this_property": ["Choice of a supercell: 4 s on 16 vCPUs (Intel Xeon).", "r²SCAN single point, 3 runs (3 atoms, 4,000 k-points): 35 to 55 s each on 4 vCPUs (Intel Xeon), summing to 2.4 min.", "r²SCAN single point, 16 runs: from 20 s (59 atoms, 3×3×3 k-mesh, spin-polarised) to 4.3 min (59 atoms, 200 k-points) on 16 vCPUs (AMD EPYC), summing to 21 min.", "r²SCAN relaxation in a fixed cell, 16 runs (3×3×3 k-mesh): from 17 s (60 atoms, 4 steps) to 64 s (59 atoms, 6 steps) on 16 vCPUs, summing to 9.5 min.", "Together these used 8.4 vCPU-hours.", "Its runs, timed or not, include those on the perfect crystal, but not any shared ones behind its elements' energies and its competing phases."]}}